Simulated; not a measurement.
{"formula": "MnV5I12", "space_group": "C2/m", "property": "Bader charges", "method": {"name": "r²SCAN+U+rVV10 (U = 1.7 eV on Mn and 1 eV on V), with Bader's analysis of the density", "program": "our DFT code", "known_error": "In our tests on over 100 crystals, our DFT code's and VASP's mean charges of an element differed by 0.01 e in the median, and by about 0.3 e at most, in perchlorates, where our DFT code's match a calculation with all the electrons."}, "notes": ["A Bader charge is not an oxidation state: in a salt it's usually smaller, and in an alloy it also counts how the atoms share the space.", "Our own script averages the atoms' charges, and gives any maximum of the density on a bond between two like atoms of a non-metal or metalloid to those atoms.", "The values leave out spin–orbit coupling.", "The remaining notes are on the crystal's structure and ground state.", "In our tests on five chlorides and bromides, the gap in r²SCAN with a U was up to 1.5 eV too narrow.", "r²SCAN+U+rVV10 can choose the wrong magnetic order, or give one to a crystal that really has none."], "caution": "The crystal's structure or ground state is in some doubt; see the notes after the results.", "values": {"mean_charges_e": {"Mn": 1.21, "V": 1.22, "I": -0.61}, "mean_basin_volumes_Å3": {"Mn": 13.5, "V": 13.3, "I": 42.6}}, "structure": {"cell": {"a": 7.113, "b": 12.32, "c": 13.731, "beta": 99.94}, "sites": [["Mn", "2a", 0, 0, 0], ["V", "2d", 0, 0.5, 0.5], ["V", "4g", 0, 0.3333, 0], ["V", "4h", 0, 0.1666, 0.5], ["I", "4i", 0.127, 0, 0.381], ["I", "4i", 0.2983, 0, 0.8793], ["I", "8j", 0.1271, 0.3333, 0.3812], ["I", "8j", 0.2095, 0.1693, 0.1207]], "relaxed_in": "r²SCAN+U+rVV10 (U = 1.7 eV on Mn and 1 eV on V)", "starting_structure": "a guess, made by putting other elements into another crystal's structure, and relaxing or resizing it with learned potentials"}, "ground_state": {"method": "r²SCAN+U+rVV10", "program": "our DFT code", "energy_above_hull_meV_per_atom": 0, "magnetic_order": "ferromagnetic", "kind_of_order_is_decided_in_this_method": false}, "notes_on_the_results": {"notes": ["The remaining notes are on the crystal's structure and ground state.", "The magnetic order is undecided, since the lowest states are too close to rank with confidence.", "The gap depends on the order: in r²SCAN+U+rVV10 and on the same k-points, another state, with opposed spins and no net moment, has a gap that is 0.14 eV wider."]}, "run_times": {"this_property": ["Our DFT code, r²SCAN+U+rVV10 single point with Bader charges (18 atoms, 96 k-points, spin-polarised): 2.6 min on 16 vCPUs (Intel Xeon)."]}}